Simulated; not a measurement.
{"formula": "Ta2BP", "space_group": "P6_3/mmc", "property": "optical response and colour of a metal", "method": {"name": "r²SCAN", "program": "dft", "known_error": "In our tests on 21 metals, its reflectance near 633 nm missed the measured one by 4 percentage points in the median, but by 19 to 28 in copper, TiN and AuAl₂, and in an earlier test by 38 in VN."}, "notes": ["The spectrum is that of independent particles, without local fields or spin–orbit coupling. The free electrons' damping isn't calculated, but taken as 0.1 eV. The transitions between bands are smeared by 0.1 eV, and their lifetimes, which would smooth peaks and dips, are left out.", "A reflectance is a flat surface's at normal incidence, and the colour is that of its mirror reflection in daylight. They and ε are means over polarisations. The film is free-standing and has that mean ε, and the sunlight is AM1.5G. The sphere is far smaller than the wavelength, and a value for a range is a mean over photon energy.", "The lowest plasmon is taken as the first energy at which ε₁ rises through zero with an ε₂ under 2, or under 5 if that zero is sharp. The strongest peak of energy loss can lie far higher. Over 8 eV ε₁ often grazes zero, so the plasmon can be many eV wide, and another zero could have counted. Its energy hasn't been tested against measurement."], "values": {"unscreened_plasma_energy_of_free_electrons_eV": 3.3, "least_unscreened_plasma_energy_over_polarisations_eV": 3.16, "polarisation_of_plasmon_and_onset": "along c", "lowest_plasmon_eV": 21.99, "interband_onset_eV": null, "reflectance_percent": {"450 nm": 45, "550 nm": 45, "633 nm": 50, "650 nm": 51}, "permittivity_at_633_nm": {"ε1": 3.0, "ε2": 20}, "interband_ε2": {"0.5 eV": 39, "0.75 eV": 38, "1 eV": 32, "1.25 eV": 30, "1.5 eV": 26, "2 eV": 19, "3 eV": 14, "5 eV": 14}, "colour_CIELAB": {"L*": 74, "a*": 2, "b*": 1, "C*": 3}, "sunlight_absorbed_by_an_opaque_piece_percent": 48, "daylight_through_a_10_nm_film_percent": 26, "width_of_hyperbolic_range_eV": 0.0, "absorption_of_a_small_sphere_in_water_um2_per_um3": {"400 to 700 nm": 12, "700 to 1350 nm": 4.8}, "mean_interband_ε2_from_800_to_2500_nm": 33}, "structure": {"cell": {"a": 3.336, "c": 11.59}, "sites": [["Ta", "4f", "1/3", "2/3", 0.6045], ["B", "2a", 0, 0, 0], ["P", "2c", "1/3", "2/3", 0.25]], "relaxed_in": "r²SCAN", "starting_structure": "a calculated one from the Open Quantum Materials Database"}, "ground_state": {"method": "r²SCAN", "program": "dft", "energy_above_hull_meV_per_atom": 22, "magnetic_order": "none"}, "notes_on_the_results": {"notes": ["The free electrons' plasma energy is 3.30 eV (3.2 across c and 3.5 along c). The plasmon is given for light polarised along c, where the crystal conducts best. That polarisation's ε₁ first rises through zero at 0.45 eV, but with an ε₂ of 56 that is too damped to count as a plasmon. The lowest zero that is sharp, or has little loss, is the plasmon at 21.99 eV.", "For light polarised along c, the ε₂ of the transitions between bands is already over 1 at 0.3 eV, the lowest energy that is looked at, so no onset is given. A clear window, in which it stays under 1 just above the plasmon, is looked for only where the plasmon lies under 5 eV.", "At 633 nm, by axis, ε is 3.9 + 15i across c and 1.1 + 30i along c. Depending on the polarisation, it reflects 45% across c and 59% along c, a contrast of 14 points.", "The absorption of a small sphere of it in water has no strong, clear peak between 0.5 and 5 eV, but rises to 33 μm² per μm³ by 5 eV. The sphere's plasmon needs ε₁ near −3.5 and a small ε₂.", "From 5.30 eV to 6.59 eV, ε₁ is negative for one polarisation and positive for another, and that is the widest of several such stretches. But to count as hyperbolic it has to be larger in size than ε₂ in both, and no such range is 0.05 eV wide. Within that stretch it comes nearest at 5.84 eV, where ε is −2.0 + 11i across c and 1.7 + 11i along c."]}, "run_times": {"this_property": ["r²SCAN single point with independent-particle optics (8 atoms, 676 k-points, 92 bands, k·p interpolation between the k-points): 54 s on 4 vCPUs (AMD EPYC)."]}}